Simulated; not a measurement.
{"formula": "Cs3RbAu2P2", "space_group": "Pm", "property": "Mössbauer parameters", "of": {"nucleus": "197Au"}, "method": {"name": "r²SCAN+rVV10", "program": "dft", "known_error": "Those of linear gold(I) were 11 to 38% too small, and those of square-planar gold(III) up to 1.9 mm/s off, most of all where the measured one is near zero."}, "notes": ["Spin–orbit coupling is left out, which can move the gradients at and beside Au. In our tests it moved some heavy elements' by next to nothing, and Bi's in Bi₂Se₃ by over half.", "The line was fitted to shifts from −1.47 to +2.45 mm/s, so one outside that range may be further off."], "caution": "The crystal's structure or ground state is in some doubt; see the notes after the results.", "structure": {"cell": {"a": 6.683, "b": 6.459, "c": 6.463, "beta": 109.11}, "sites": [["Cs", "1a", 0, 0, 0], ["Cs", "1a", 0.3375, 0, 0.6488], ["Cs", "1b", 0.6483, 0.5, 0.9298], ["Rb", "1b", 0.3167, 0.5, 0.2767], ["Au", "2c", 0.82, 0.2495, 0.4641], ["P", "1a", 0.5819, 0, 0.2368], ["P", "1b", 0.0652, 0.5, 0.6798]], "relaxed_in": "r²SCAN+rVV10", "starting_structure": "a calculated one from the Open Quantum Materials Database"}, "values": {"sites": {"Au": {"isomer_shift_mm_per_s": null, "quadrupole_splitting_mm_per_s": -6.42, "Vzz_1e21_V_per_m2": -60.5, "asymmetry": 0.04, "Vzz_axis": "towards a neighbouring P"}}}, "ground_state": {"method": "r²SCAN+rVV10", "program": "dft", "energy_above_hull_meV_per_atom": 5, "magnetic_order": "none"}, "notes_on_the_results": {"notes": ["The parameters are for atoms at rest. Velocities are for the γ ray of 77.3 keV. The splitting has the sign of eQVzz, for the ground level's tabulated quadrupole moment Q of +547 mb (Stone, IAEA, INDC(NDS)-0833, 2021).", "At Au the isomer shift comes out as +4.38 mm/s.", "By Löwdin's projections in the DFT code, Au's d orbitals hold 9.65 electrons, and dxy + dx²−y² − (dxz + dyz)/2 − dz² is +0.19, with z along the axis of Vzz. These counts move charge from anions to cations, so they compare only between sites with like neighbours, and to about 0.03 electron. A positive imbalance makes Vzz more positive, but uneven p orbitals, which aren't counted, often outweigh it.", "The isomer shift is against a source in Pt, from the density at the nucleus by a straight line that is fitted to the measured shifts of 12 sites. It misses those by nearly a fifth of their range, so the shift isn't given as a value.", "The remaining notes are on the crystal's structure and ground state.", "At its size, the gap in r²SCAN+rVV10 is typically 20 to 40% too narrow, by our tests, and can be under half the real one."]}, "run_times": {"this_property": ["r²SCAN+rVV10 single point with electric field gradients (8 atoms, 150 k-points): 27 s on 4 vCPUs (Intel Xeon).", "r²SCAN+rVV10 single point (8 atoms, 150 k-points): 25 s on 4 vCPUs (AMD EPYC).", "Together these used 3.5 vCPU-minutes."]}}